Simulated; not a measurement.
{"formula": "ZrCl3", "space_group": "C2/m", "property": "orbital make-up of the electronic states", "method": {"name": "r²SCAN+rVV10, with Löwdin's projections of the states", "program": "our DFT code", "known_error": "In our tests on 61 crystals, our DFT code and VASP agreed within 0.05 eV on a centre and 1 point on a share nine times in ten, but another choice of orbitals often changes a share by 10 to 60% of itself, and typically moves a centre by 0.1 eV, or by 0.3 for an early metal's d and 0.7 for a metal's p."}, "notes": ["Our DFT code projects the states on free atoms' orbitals, made orthogonal by Löwdin's method, and our own script averages over energy, so counts and shares are approximate.", "A shell's centre is the mean energy of the middle 80% of its filled states, over all its element's atoms, and its marks are the means around their 10% and 90% points. Its count includes its share of the bonds, so a formally empty shell has one too.", "Energies are from the valence-band top, and states are counted down to −17 eV. A shell may have gaps between its marks, so its centre is a mean and needn't be a level. Weight in a distant band can pull a mark far out, and the centre too.", "The shares of the highest filled and the lowest empty state are means over any states that are degenerate with them. Those within 0.3 eV can differ, since a flatter band nearby can outweigh that state.", "The rest of the states lies in shells that aren't named, such as most elements' outer s, or in no orbital, as between the atoms. Most metals' empty p shells aren't projected on, so their neighbours' counts and shares take in part of that weight."], "caution": "The crystal's structure or ground state is in some doubt; see the notes after the results.", "structure": {"cell": {"a": 6.303, "b": 10.613, "c": 6.071, "beta": 90.25}, "sites": [["Zr", "4g", 0, 0.1426, 0], ["Cl", "4i", 0.1731, 0, 0.7286], ["Cl", "8j", 0.1783, 0.3266, 0.7655]], "relaxed_in": "r²SCAN+rVV10", "starting_structure": "a calculated one from the Materials Project"}, "values": {"filled_shells": {"Zr 4d": {"electrons_per_atom": 2.5, "centre_eV": -3.81, "lower_mark_eV": null, "upper_mark_eV": -0.1}, "Cl 3p": {"electrons_per_atom": 5.3, "centre_eV": -4.88, "lower_mark_eV": -6.2, "upper_mark_eV": -3.7}}, "shares_within_0.3_eV_of_the_valence_band_top_percent": {"Zr 4d": 85, "Cl 3p": 11, "the rest": 4}, "shares_within_0.3_eV_of_the_conduction_band_bottom_percent": {"Zr 4d": 77, "Cl 3p": 19, "the rest": 4}, "shares_of_the_highest_filled_state_percent": {"Zr 4d": 87, "Cl 3p": 10, "the rest": 3}, "shares_of_the_lowest_empty_state_percent": {"Zr 4d": 75, "Cl 3p": 19, "the rest": 6}}, "ground_state": {"method": "r²SCAN+rVV10", "program": "our DFT code", "energy_above_hull_meV_per_atom": 4, "magnetic_order": "none", "kind_of_order_is_decided_in_this_method": false}, "notes_on_the_results": {"notes": ["Part of Zr 4d lies far down, among the s bands, which pull its lower mark down to −7.8 eV, so that isn't given as a value.", "The remaining notes are on the crystal's structure and ground state.", "The crystal's relaxation began in space group P-31m with 8 atoms in the primitive cell, and didn't keep that symmetry.", "A rougher run with a net moment of 1 μB held in the primitive cell lay 6.8 meV per atom lower, so a state with moments probably lies lower.", "At its size, the gap in r²SCAN+rVV10 is typically 20 to 40% too narrow, by our tests, and can be under half the real one."]}, "run_times": {"this_property": ["Our DFT code, r²SCAN+rVV10 single point with density of states (8 atoms, 180 k-points, 900-point k-mesh for the density of states): 14 s on 16 vCPUs (AMD EPYC)."]}}